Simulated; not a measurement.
{"formula": "Sc4Co3Cu", "space_group": "P4/mmm", "property": "magnetic ground state among collinear orders", "method": {"name": "r²SCAN", "program": "dft", "known_error": "On metals of V to Ni other than oxides and halides in our tests, it told rightly whether a magnet has a net moment or is an antiferromagnet in 82 of 96, made strong magnets' net moments 14% too large on average, and gave moments to 13 of 22 that have no magnetic order. Its competing phases and elements may have used any of our builds. Put on one zero, their energies agreed within 0.13 meV per atom in nine of ten, but about one magnetic run in fifty ended in another state."}, "notes": ["The moments are spins alone, and a site's is that within a sphere whose radius is about 0.4 of its atom's shortest bond.", "A label such as Sc1 counts that element's sites, in the structure's order.", "The polarisation is averaged over about 0.1 eV.", "Moments that are too large can reverse the polarisation's sign, as they do in iron.", "In our tests r²SCAN made most magnetic metals' net moments too large, a few by over half. A weak moment can be several times too large, and even a large one may not be real."], "caution": "Some of these results are doubtful; see the notes after them.", "structure": {"cell": {"a": 3.174, "c": 12.649}, "sites": [["Sc", "2g", 0, 0, 0.1226], ["Sc", "2g", 0, 0, 0.3669], ["Co", "1c", 0.5, 0.5, 0], ["Co", "2h", 0.5, 0.5, 0.2501], ["Cu", "1d", 0.5, 0.5, 0.5]], "relaxed_in": "r²SCAN", "starting_structure": "a calculated one from the Alexandria database"}, "values": {"magnetic_order": "ferromagnetic", "kind_of_order_is_decided_in_this_method": true, "net_moment_μB_per_formula_unit": 1.29, "magnetisation_T": 0.12, "site_moments_μB": {"Sc1": -0.35, "Sc2": -0.19, "Co1": 1.19, "Co2": 1.26}, "spin_polarisation_at_fermi_level_percent": 18, "list_of_orders": [{"order": "parallel spins", "energy_meV_per_magnetic_atom": 0}, {"order": "spins opposed in none of the Co1–Co1 pairs at 3.17 Å, none of the Co1–Co2 pairs at 3.17 Å and all of the Co2–Co2 pairs at 6.35 Å", "energy_meV_per_magnetic_atom": 5.5}, {"order": "spins opposed in none of the Co1–Co1 pairs at 3.17 Å, all of the Co1–Co2 pairs at 3.17 Å and none of the Co2–Co2 pairs at 6.35 Å", "energy_meV_per_magnetic_atom": 30}, {"order": "spins opposed in all of the Co1–Co1 pairs at 3.17 Å, none of the Co1–Co2 pairs at 3.17 Å and none of the Co2–Co2 pairs at 6.35 Å", "energy_meV_per_magnetic_atom": 128}]}, "ground_state": {"method": "r²SCAN", "program": "dft", "energy_above_hull_meV_per_atom": 0}, "notes_on_the_results": {"notes": ["By their coarse meshes of k-points, the list's energies can be several meV off.", "The opposed moments on Sc are too small to count in the order's name, and over 0.5 μB they would make it ferrimagnetic.", "This is the lowest state found from 14 collinear starts. The list's distances and energies, per Co, are from rougher runs with fewer k-points, on the structure relaxed from parallel spins. With the two compared states relaxed and with the full k-points, the best other state lies 6.2 meV per Co higher. The list leaves out further states, from +36 up."]}}